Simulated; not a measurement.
{"formula": "MgPtSn2", "space_group": "Cmcm", "property": "optical response and colour of a metal", "method": {"name": "r²SCAN", "program": "dft", "known_error": "In our tests on 21 metals, its reflectance near 633 nm missed the measured one by 4 percentage points in the median, but by 19 to 28 in copper, TiN and AuAl₂, and in an earlier test by 38 in VN."}, "notes": ["The spectrum is that of independent particles, without local fields or spin–orbit coupling. The free electrons' damping isn't calculated, but taken as 0.1 eV. The transitions between bands are smeared by 0.1 eV, and their lifetimes, which would smooth peaks and dips, are left out.", "A reflectance is a flat surface's at normal incidence, and the colour is that of its mirror reflection in daylight. They and ε are means over polarisations. The film is free-standing and has that mean ε, and the sunlight is AM1.5G. The sphere is far smaller than the wavelength, and a value for a range is a mean over photon energy.", "The lowest plasmon is taken as the first energy at which ε₁ rises through zero with an ε₂ under 2, or under 5 if that zero is sharp. The strongest peak of energy loss can lie far higher. Over 8 eV ε₁ often grazes zero, so the plasmon can be many eV wide, and another zero could have counted. Its energy hasn't been tested against measurement.", "The remaining notes are on the crystal's structure and ground state.", "r²SCAN puts grey tin, the reference for Sn, about 0.1 eV per atom too far below white tin, the metal (against the real difference in Mehl et al., arXiv:2010.07168). So a metal's formation energy can be about 0.1 eV too high for each Sn atom, as our fit to measured intermetallics also finds, with a wide scatter. That changes its energy above the hull only where elemental Sn is a competing phase."], "caution": "The crystal's structure or ground state is in some doubt; see the notes after the results.", "structure": {"cell": {"a": 4.171, "b": 9.95, "c": 8.256}, "sites": [["Mg", "4c", 0, 0.0701, 0.25], ["Pt", "4c", 0, 0.7821, 0.25], ["Sn", "8f", 0, 0.3593, 0.0473]], "relaxed_in": "r²SCAN", "starting_structure": "a guess, made by putting other elements into a known structure and scaling its cell"}, "values": {"unscreened_plasma_energy_of_free_electrons_eV": 4.63, "least_unscreened_plasma_energy_over_polarisations_eV": 4.38, "polarisation_of_plasmon_and_onset": "along c", "lowest_plasmon_eV": 14.52, "interband_onset_eV": null, "reflectance_percent": {"450 nm": 62, "550 nm": 60, "633 nm": 61, "650 nm": 61}, "permittivity_at_633_nm": {"ε1": -4.1, "ε2": 27}, "interband_ε2": {"0.5 eV": 29, "0.75 eV": 45, "1 eV": 45, "1.25 eV": 45, "1.5 eV": 34, "2 eV": 26, "3 eV": 15, "5 eV": 7.3}, "plasmonic_quality_−ε1/ε2_at_633_nm": 0.15, "colour_CIELAB": {"L*": 82, "a*": 1, "b*": -1, "C*": 2}, "sunlight_absorbed_by_an_opaque_piece_percent": 37, "daylight_through_a_10_nm_film_percent": 18, "width_of_hyperbolic_range_eV": 0.0, "absorption_of_a_small_sphere_in_water_um2_per_um3": {"400 to 700 nm": 12, "700 to 1350 nm": 4.0}, "mean_interband_ε2_from_800_to_2500_nm": 42}, "ground_state": {"method": "r²SCAN", "program": "dft", "energy_above_hull_meV_per_atom": 138, "magnetic_order": "none"}, "notes_on_the_results": {"notes": ["The free electrons' plasma energy is 4.63 eV (4.4 along a, 4.4 along b and 5.0 along c). The plasmon is given for light polarised along c, where the crystal conducts best. That polarisation's ε₁ first rises through zero at 0.71 eV, but with an ε₂ of 61 that is too damped to count as a plasmon. The lowest zero that is sharp, or has little loss, is the plasmon at 14.52 eV.", "Up to 8 eV, the mean ε₂ of the transitions between bands has a local peak of 49 at 0.9 eV. For light polarised along c, the ε₂ of the transitions between bands is already over 1 at 0.3 eV, the lowest energy that is looked at, so no onset is given. A clear window, in which it stays under 1 just above the plasmon, is looked for only where the plasmon lies under 5 eV.", "At 633 nm, by axis, ε is 2.4 + 23i along a, −7.4 + 35i along b and −7.3 + 23i along c. Depending on the polarisation, it reflects 54% along a, 66% along b and 63% along c, a contrast of 11 points by the unrounded values.", "The absorption of a small sphere of it in water has no strong, clear peak between 0.5 and 5 eV, but rises to 74 μm² per μm³ by 5 eV. The sphere's plasmon needs ε₁ near −3.5 and a small ε₂.", "From 1.62 eV to 2.51 eV, ε₁ is negative for one polarisation and positive for another, and that is the widest of several such stretches. But to count as hyperbolic it has to be larger in size than ε₂ in both, and no such range is 0.05 eV wide. Within that stretch it comes nearest at 1.79 eV, where ε is 4.8 + 23i along a, −4.5 + 36i along b and −8.2 + 26i along c.", "The remaining notes are on the crystal's structure and ground state.", "The crystal's relaxation moved far from the starting structure."]}, "run_times": {"this_property": ["r²SCAN single point with independent-particle optics (8 atoms, 432 k-points, 216-point k-mesh for the optics, 116 bands, k·p interpolation between the k-points): 1.9 min on 4 vCPUs (AMD EPYC)."]}}